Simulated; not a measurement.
{"material": "amorphous SiO₂/largely crystalline HfO₂ with an oxide layer of 75% Ti and 25% W", "family": "dipole layers between amorphous silica and largely crystalline hafnia", "design": {"dopant": "W", "codopant": "Ti", "share": 75}, "added_cations_1e14_per_cm2": {"Ti": 5.44, "W": 1.81}, "method": "Learned potentials made this structure. NEP89 quenched the two films, and PET-MAD relaxed them, and then, with every mass set to 25 u, melted the middle of the stack at 5000 K, held it at 3200 K for 4.5 ps, cooled it to 1400 K in 9 ps and then to 100 K, and relaxed it. r²SCAN at 500 eV (PAW, Γ point, dipole correction) then relaxed it for up to 12 steps, towards 0.12 eV/Å. Atoms tagged 0 stayed where the potentials put them, and those tagged 2 moved as one body. The undoped stacks' and crystalline oxides' values were calculated beforehand in the DFT code, with the same PAW files. A threshold shift is the vacuum step of a blank, which is the same stack with a layer of HfO₂, less this stack's.", "check_against_measurements": "This method missed its check: for six elements, differences between mean shifts were 0.32 V off, where 0.25 was allowed and predicting no change gives 0.44. That supports a large change's direction, and not its size. The other quantities are unchecked. Measured with Ti alone, in other stacks: about +0.25 V for 1 nm of its oxide (Maeng et al., Applied Physics Letters 96, 082905, 2010). No measured shift was compared for W.", "limits": "There is no silicon channel, gate metal or fixed charge, and the layer was put at the interface by hand. The potentials have no explicit long-range electrostatics. PET-MAD's energies favour large dipoles more than r²SCAN's do, so it probably exaggerates differences between layers. The slab's free faces can set its gap. The melt's height is fixed by an assumed volume for each oxide, which the added thickness mostly repeats.", "note": "This is one small glass. Its step scatters from glass to glass by 0.6 to 1.2 V, depending on the layer, so only the mean of many is a prediction. A state's shares are as the DFT code divides it among the atoms, and another division would give other shares.", "zero_of_the_shifts": "The blank only adds HfO₂ to HfO₂, which should shift nothing, yet its vacuum step lies 0.26 ± 0.05 V from that of the stack with no layer, for an unknown cause. So the zero of these shifts is unsure by about that much, and those from the blank were mostly more negative than the measured ones. This layer's mean shift is negative from the blank and positive from the stack with no layer, so the calculation doesn't show which way it moves a threshold.", "threshold_shift_of_all_cells_V": {"mean": -0.244, "standard_error": 0.078, "cells": 125, "mean_from_the_stack_with_no_layer": 0.011}, "r2SCAN": {"vacuum_step_hafnia_less_silica_eV": -1.297, "slab_gap_eV": 3.195, "highest_filled_state_shares": {"Si": 0.0, "O": 0.95, "Hf": 0.05, "Ti": 0.0, "W": 0.0}, "lowest_empty_state_shares": {"Si": 0.0, "O": 0.27, "Hf": 0.02, "Ti": 0.48, "W": 0.23}, "threshold_shift_V": -0.095, "largest_force_left_eV_per_angstrom": 0.119, "dopants": {"Ti": {"effective_coordination_number": 4.48, "oxygen_bond_angstrom": 1.883, "share_of_its_oxygens_on_Si": 0.14, "share_of_its_oxygens_on_Hf": 0.64}, "W": {"effective_coordination_number": 4.58, "oxygen_bond_angstrom": 1.827, "share_of_its_oxygens_on_Si": 0.2, "share_of_its_oxygens_on_Hf": 0.6}}, "Si_O_Si_bridges": 45, "oxygens_on_one_Si": 6, "O_O_bonds": 0}, "structure_from_the_learned_potentials": {"cell_angstrom": [10.5, 10.5, 29.0], "elements": "Si O O O O O O O O O Si Si O Si O O O O O Si O O Si Si Si O O Si O O O O O Si Si Si Si O O O Si O Si O O Si O Si O O O O O O O Si Si O O Si O Si Si O O Si O O O O O Si Hf Hf O Hf Hf O O O Hf O Hf O O O O O O O O O O O Hf Hf O O O O O O O O O O O Hf O O O Hf O Hf Hf O Hf O O Hf O Hf Hf O O Hf O O Hf O O Hf Hf O Hf O O O Hf O Hf O O Hf O Ti O O Ti O O O O O O O O O O O Ti Ti O O W O O W Ti Ti", "tags": "01001000000011111010000110011010001111010101011010101011001001100001111011121212221222222221112211222112122112121211121212221112211121211112122111111111111111111111111111", "positions_angstrom": [[1.001, 0.464, 6.102], [1.195, 9.306, 9.691], [0.733, 9.462, 5.476], [10.414, 1.648, 5.761], [3.959, 10.087, 9.975], [9.079, 9.995, 8.44], [3.467, 5.588, 7.315], [7.79, 6.24, 5.114], [2.524, 7.428, 5.489], [0.857, 7.606, 7.427], [3.625, 1.691, 6.566], [9.263, 5.832, 5.697], [10.081, 1.213, 12.572], [2.502, 9.642, 10.629], [7.378, 1.475, 12.372], [6.779, 3.885, 11.617], [7.172, 6.526, 11.477], [1.061, 4.887, 7.664], [2.837, 8.303, 11.468], [0.24, 6.236, 8.057], [2.949, 3.075, 7.053], [9.174, 3.035, 7.794], [0.988, 7.881, 5.825], [7.763, 5.08, 11.06], [2.274, 4.08, 11.046], [4.939, 6.402, 5.166], [7.831, 2.153, 5.736], [0.692, 1.365, 11.404], [10.351, 6.567, 9.583], [4.55, 7.909, 7.246], [2.485, 6.896, 17.753], [6.599, 3.22, 7.794], [0.977, 0.293, 7.708], [2.572, 4.368, 7.927], [6.767, 2.305, 11.11], [0.118, 10.328, 8.97], [0.014, 6.15, 11.135], [7.341, 8.99, 10.308], [10.41, 6.859, 5.104], [5.383, 8.293, 12.055], [3.802, 6.824, 6.281], [7.908, 2.29, 9.954], [9.294, 2.764, 6.17], [7.864, 4.847, 9.452], [5.089, 1.95, 5.898], [6.356, 7.795, 10.869], [2.861, 4.037, 9.508], [7.906, 3.385, 8.771], [1.259, 2.855, 11.301], [3.947, 0.714, 7.799], [1.858, 1.585, 15.004], [9.305, 6.053, 7.321], [10.424, 1.025, 10.026], [6.349, 5.993, 7.276], [1.44, 5.437, 11.144], [8.66, 1.057, 13.297], [7.565, 9.588, 8.77], [6.233, 4.165, 5.339], [1.314, 9.166, 18.042], [6.339, 5.727, 5.67], [6.504, 0.295, 8.544], [4.953, 0.612, 9.151], [3.875, 8.207, 12.729], [2.498, 0.951, 5.654], [7.126, 8.416, 7.751], [6.422, 2.822, 6.207], [9.533, 4.225, 5.445], [9.308, 5.112, 11.581], [5.576, 7.228, 9.56], [3.285, 4.165, 12.321], [5.401, 1.719, 10.366], [5.906, 7.376, 7.981], [1.774, 2.903, 19.717], [8.884, 2.893, 19.745], [0.069, 4.085, 20.222], [8.814, 7.032, 23.467], [7.146, 0.069, 18.605], [1.81, 8.286, 21.882], [5.403, 9.358, 18.257], [1.814, 0.312, 22.077], [3.563, 9.698, 22.366], [5.313, 8.286, 21.884], [5.229, 8.024, 19.727], [0.066, 5.882, 23.89], [3.563, 3.076, 23.837], [8.813, 5.56, 22.081], [0.063, 8.322, 23.839], [5.312, 3.036, 21.881], [7.059, 3.074, 23.837], [7.062, 8.325, 23.842], [3.564, 0.635, 23.891], [3.546, 1.708, 19.84], [2.272, 4.047, 18.086], [6.82, 2.571, 16.266], [3.563, 4.447, 22.366], [0.063, 9.697, 22.369], [8.592, 4.349, 15.331], [3.425, 6.783, 20.079], [0.064, 3.074, 23.835], [7.062, 0.635, 23.896], [1.814, 3.037, 21.881], [7.183, 6.901, 19.76], [7.563, 9.85, 16.531], [3.564, 5.885, 23.893], [1.071, 8.105, 15.23], [8.812, 8.287, 21.884], [5.315, 0.311, 22.077], [3.589, 0.6, 14.828], [5.109, 6.5, 18.327], [5.312, 5.561, 22.078], [8.877, 1.397, 17.95], [7.063, 9.697, 22.371], [0.04, 6.92, 19.651], [1.815, 7.032, 23.464], [5.37, 2.722, 19.779], [7.238, 1.639, 19.994], [0.011, 0.208, 18.623], [8.812, 0.31, 22.082], [1.707, 1.369, 18.042], [5.314, 1.782, 23.464], [3.128, 4.084, 15.477], [8.813, 1.783, 23.466], [5.313, 7.032, 23.467], [7.062, 5.886, 23.891], [3.806, 1.836, 16.637], [3.78, 0.315, 18.305], [8.77, 1.707, 14.771], [0.064, 0.635, 23.891], [1.814, 1.784, 23.464], [8.918, 9.374, 18.482], [4.698, 2.227, 14.249], [1.743, 7.935, 19.739], [7.062, 4.448, 22.366], [7.007, 9.399, 20.266], [0.064, 4.448, 22.365], [0.039, 1.627, 19.993], [7.054, 4.18, 20.226], [7.624, 6.381, 17.012], [8.908, 7.971, 19.872], [1.816, 5.562, 22.074], [7.348, 6.004, 15.185], [3.559, 8.326, 23.836], [8.812, 3.036, 21.882], [6.827, 5.352, 18.499], [3.568, 9.497, 13.636], [2.011, 2.705, 16.419], [3.556, 4.224, 20.247], [1.968, 0.369, 11.585], [3.581, 5.388, 18.715], [3.671, 6.812, 13.559], [5.686, 0.023, 14.769], [1.254, 5.491, 14.03], [0.07, 7.372, 12.189], [3.483, 9.403, 19.985], [9.026, 6.865, 14.436], [0.049, 2.917, 16.499], [5.17, 4.07, 18.233], [5.736, 4.805, 15.068], [6.427, 7.822, 14.762], [8.321, 9.96, 13.648], [3.002, 5.11, 13.888], [2.151, 8.311, 16.652], [3.33, 9.741, 16.45], [8.368, 3.911, 17.994], [7.047, 9.485, 14.917], [5.517, 1.29, 18.333], [0.179, 9.459, 20.289], [8.699, 2.878, 16.308], [0.211, 7.018, 13.993], [5.088, 3.177, 15.672]]}, "structure_after_r2SCAN": {"cell_angstrom": [10.5, 10.5, 29.0], "elements": "Si O O O O O O O O O Si Si O Si O O O O O Si O O Si Si Si O O Si O O O O O Si Si Si Si O O O Si O Si O O Si O Si O O O O O O O Si Si O O Si O Si Si O O Si O O O O O Si Hf Hf O Hf Hf O O O Hf O Hf O O O O O O O O O O O Hf Hf O O O O O O O O O O O Hf O O O Hf O Hf Hf O Hf O O Hf O Hf Hf O O Hf O O Hf O O Hf Hf O Hf O O O Hf O Hf O O Hf O Ti O O Ti O O O O O O O O O O O Ti Ti O O W O O W Ti Ti", "tags": "01001000000011111010000110011010001111010101011010101011001001100001111011121212221222222221112211222112122112121211121212221112211121211112122111111111111111111111111111", "positions_angstrom": [[1.001, 0.464, 6.102], [1.193, 9.269, 9.657], [0.733, 9.462, 5.476], [10.414, 1.648, 5.761], [3.983, 10.049, 9.945], [9.079, 9.995, 8.44], [3.467, 5.588, 7.315], [7.79, 6.24, 5.114], [2.524, 7.428, 5.489], [0.857, 7.606, 7.427], [3.625, 1.691, 6.566], [9.263, 5.832, 5.697], [10.135, 1.148, 12.525], [2.521, 9.582, 10.572], [7.419, 1.43, 12.329], [6.796, 3.861, 11.62], [7.185, 6.506, 11.491], [1.061, 4.887, 7.664], [2.869, 8.22, 11.369], [0.24, 6.236, 8.057], [2.949, 3.075, 7.053], [9.174, 3.035, 7.794], [0.988, 7.881, 5.825], [7.77, 5.06, 11.057], [2.301, 4.052, 11.015], [4.939, 6.402, 5.166], [7.831, 2.153, 5.736], [0.746, 1.322, 11.37], [10.328, 6.559, 9.572], [4.55, 7.909, 7.246], [2.574, 6.872, 17.53], [6.599, 3.22, 7.794], [0.977, 0.293, 7.708], [2.572, 4.368, 7.927], [6.778, 2.283, 11.104], [0.121, 10.308, 8.959], [0.018, 6.115, 11.105], [7.361, 8.975, 10.3], [10.41, 6.859, 5.104], [5.408, 8.296, 12.026], [3.802, 6.824, 6.281], [7.912, 2.284, 9.943], [9.294, 2.764, 6.17], [7.858, 4.845, 9.451], [5.089, 1.95, 5.898], [6.384, 7.776, 10.857], [2.892, 4.018, 9.487], [7.906, 3.385, 8.771], [1.33, 2.805, 11.307], [3.947, 0.714, 7.799], [1.926, 1.594, 14.784], [9.305, 6.053, 7.321], [10.461, 1.024, 9.996], [6.349, 5.993, 7.276], [1.427, 5.38, 11.096], [8.705, 0.954, 13.208], [7.565, 9.588, 8.77], [6.233, 4.165, 5.339], [1.402, 9.137, 17.846], [6.339, 5.727, 5.67], [6.504, 0.295, 8.544], [4.956, 0.604, 9.145], [3.886, 8.175, 12.649], [2.498, 0.951, 5.654], [7.126, 8.416, 7.751], [6.422, 2.822, 6.207], [9.533, 4.225, 5.445], [9.315, 5.086, 11.579], [5.596, 7.204, 9.559], [3.353, 4.179, 12.244], [5.404, 1.703, 10.368], [5.906, 7.376, 7.981], [1.822, 2.836, 19.509], [8.943, 2.831, 19.538], [0.127, 4.02, 20.002], [8.877, 6.959, 23.247], [7.198, 0.009, 18.392], [1.874, 8.213, 21.663], [5.457, 9.293, 18.057], [1.877, 0.238, 21.858], [3.626, 9.625, 22.146], [5.376, 8.213, 21.665], [5.301, 7.962, 19.518], [0.129, 5.809, 23.671], [3.626, 3.002, 23.618], [8.876, 5.486, 21.861], [0.126, 8.249, 23.62], [5.375, 2.962, 21.661], [7.122, 3.001, 23.617], [7.126, 8.251, 23.622], [3.628, 0.562, 23.671], [3.597, 1.65, 19.628], [2.319, 4.005, 17.901], [6.871, 2.55, 16.114], [3.626, 4.374, 22.146], [0.126, 9.624, 22.149], [8.623, 4.242, 15.069], [3.474, 6.71, 19.872], [0.127, 3.0, 23.616], [7.125, 0.562, 23.676], [1.877, 2.964, 21.662], [7.263, 6.836, 19.522], [7.558, 9.781, 16.334], [3.627, 5.811, 23.674], [1.096, 8.159, 15.069], [8.875, 8.213, 21.665], [5.378, 0.238, 21.857], [3.649, 0.597, 14.653], [5.169, 6.437, 18.134], [5.375, 5.488, 21.858], [8.934, 1.344, 17.73], [7.126, 9.624, 22.151], [0.111, 6.871, 19.405], [1.878, 6.958, 23.245], [5.427, 2.659, 19.562], [7.303, 1.573, 19.776], [0.065, 0.154, 18.413], [8.875, 0.237, 21.862], [1.745, 1.332, 17.834], [5.377, 1.709, 23.245], [3.186, 4.054, 15.359], [8.876, 1.709, 23.246], [5.376, 6.959, 23.247], [7.125, 5.812, 23.671], [3.838, 1.785, 16.463], [3.837, 0.26, 18.112], [8.814, 1.562, 14.696], [0.127, 0.561, 23.672], [1.877, 1.71, 23.245], [8.983, 9.317, 18.257], [4.772, 2.209, 14.105], [1.807, 7.879, 19.53], [7.125, 4.375, 22.146], [7.072, 9.327, 20.044], [0.127, 4.374, 22.146], [0.088, 1.558, 19.792], [7.104, 4.113, 20.001], [7.676, 6.27, 16.778], [8.982, 7.917, 19.649], [1.879, 5.488, 21.855], [7.397, 5.916, 14.961], [3.622, 8.252, 23.617], [8.875, 2.963, 21.663], [6.876, 5.29, 18.284], [3.533, 9.471, 13.512], [2.042, 2.676, 16.232], [3.641, 4.156, 20.029], [2.002, 0.306, 11.536], [3.634, 5.336, 18.508], [3.705, 6.803, 13.512], [5.732, -0.066, 14.508], [1.282, 5.46, 13.951], [0.104, 7.365, 12.117], [3.546, 9.334, 19.784], [9.068, 6.857, 14.327], [0.107, 2.899, 16.313], [5.224, 3.994, 17.987], [5.755, 4.766, 14.891], [6.423, 7.717, 14.618], [8.38, 9.847, 13.487], [3.038, 5.098, 13.811], [2.23, 8.293, 16.45], [3.406, 9.713, 16.263], [8.454, 3.874, 17.791], [7.07, 9.374, 14.721], [5.57, 1.228, 18.127], [0.235, 9.393, 20.068], [8.748, 2.827, 16.137], [0.256, 6.999, 13.907], [5.144, 3.154, 15.548]]}, "run_times": ["melt and quench of 2 cells with the learned potential PET-MAD, 64 runs (170 atoms): 3,708 to 6,446 s each on 4 vCPUs (AMD EPYC).", "r²SCAN relaxation, 128 runs (170 atoms): 111 to 1,023 s each on 16 vCPUs (AMD EPYC, Intel Xeon).", "HSE06 single point, 4 runs (170 atoms): 633 to 946 s each on 16 vCPUs (AMD EPYC, Intel Xeon)."]}